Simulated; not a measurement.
{"formula": "InSe", "space_group": "R3m", "property": "doping limits", "method": {"name": "r²SCAN+rVV10 supercells of the charged native defects, at one k-point, corrected for their size, and set against HSE06's band edges, with the energies of some that come near setting a limit from a larger supercell of 128 atoms", "program": "VASP 6.6.1, with our DFT code for the band edges and the permittivity, and pydefect 0.10.1 for the correction", "known_error": "Where two crystals' limits differed by 0.75 eV or more, the one with the lower value had reached the higher measured carrier density in 26 of 26 p-type pairs, mostly against three oxides, and 36 of 47 n-type ones, and in wide gaps the limits can be too hopeful by 0.7 eV or more."}, "notes": ["The limits are from vacancies of In and Se; the vacancy of a whole In₂ group; interstitial In and Se; the antisites In on Se and Se on In. Net charges are in brackets, with any spin. The elements' usual charges are no guide here, so each is taken with its electrons paired at growing charges of both signs, up to one that is too great for it, and beyond 4 only as far as its ions' full charges lead. Unpaired electrons are tried where one of those states has a level for them. A listed state needn't be the defect's stable one anywhere in the gap, and at a high charge may include carriers that the host traps beside it. A defect that rebuilds its bonds in a way that wasn't calculated may cost less, which would make a limit too hopeful. No group was calculated as an interstitial. The supercell has 48 atoms, and its images lie 11.9 Å apart. There, at one mean-value k-point, away from Γ, VASP relaxed 143 defect structures with PBEsol, and then, with r²SCAN+rVV10, each defect's best at each charge that it held. A relaxation stops, often at its first step in the second functional, once it is predicted to gain under 4 meV more in the first or 8 meV in the second, and that gain is counted. One that runs out of steps may have up to 50 meV left. The size correction (after Kumagai and Oba) uses a static permittivity of 7.6 to 10.7 by axis.", "A limit is the Fermi level at which the first of these native defects costs nothing, and says nothing of whether a dopant dissolves or is shallow."], "caution": "The crystal's structure or ground state is in some doubt; see the notes after the results.", "structure": {"cell": {"a": 4.019, "c": 25.252}, "sites": [["In", "3a", 0, 0, 0], ["In", "3a", 0, 0, 0.1103], ["Se", "3a", 0, 0, 0.2832], ["Se", "3a", 0, 0, 0.4938]], "relaxed_in": "r²SCAN+rVV10", "starting_structure": "a calculated one from the Materials Project"}, "values": {"host_band_gap_eV": 1.15, "p_type_limit_above_valence_band_eV": -0.37, "n_type_limit_below_conduction_band_eV": -0.7, "growth_for_these_limits": "the best for each doping"}, "ground_state": {"method": "r²SCAN+rVV10", "program": "our DFT code", "energy_above_hull_meV_per_atom": 0, "magnetic_order": "none"}, "notes_on_the_results": {"notes": ["Aligned by the mean electrostatic potential, HSE06's valence-band top lies 0.18 eV below r²SCAN+rVV10's, and its conduction-band bottom 0.18 eV above r²SCAN+rVV10's, whose gap is 0.79 eV with the supercell's settings. The chemical potentials are bounded by the crystal's competing phases, calculated in our DFT code with r²SCAN+rVV10 at 0 K. Any lower form of its own formula is ignored.", "With r²SCAN+rVV10, VASP also relaxed the defects that come within 0.2 eV of setting the p-type limit in a larger supercell, of 128 atoms whose images lie 16.1 Å apart, and corrected them likewise. That changed their energies by −0.14 eV for interstitial In (3+) and +0.01 eV for interstitial In (2+, spin 1/2). The results include those changes, while the structures and the other defects' energies are the first cell's. The first cell alone gave a p-type limit of −0.42 eV. In our tests, doubling the cell once more moved such defects' pinning levels by 0.03 eV on average, either way, and by 0.16 at most. With r²SCAN+rVV10, VASP also ran the acceptors that would pin first in a larger supercell, of 128 atoms whose images lie 16.1 Å apart, but for the Se vacancy (3−, spin 1/2), a carrier that was held in the first cell didn't stay localised there. So they all keep the first cell's energies, of which that state's is less sure than usual.", "p-type limit: −0.37 eV, counted from the valence-band top into the gap, and so inside the band. Only with the Fermi level there would interstitial In (3+) cost nothing. This is in the growth that favours p-type doping most, with chemical potentials, counted from the elements at 0 K, of −0.58 eV for In and −0.73 eV for Se, in equilibrium with solid In₂Se₃ from the Materials Project.", "In that growth, with the Fermi level at the valence-band top, the formation energies, in the order in which the donors would pin it, are 1.12 eV for interstitial In (3+), 0.93 eV for interstitial In (2+, spin 1/2), 1.66 eV for interstitial Se (2+), 2.77 eV for In on Se (3+), 0.93 eV for interstitial In (+), 3.88 eV for interstitial Se (4+), 2.44 eV for In on Se (2+, spin 1/2), 2.23 eV for In on Se (+) and 2.93 eV for Se on In (+). Where a defect costs more at a greater charge, by these energies it never takes that charge with the Fermi level in the gap. Interstitial In (3+) has 6 Se at 2.79 to 2.82 Å and 1 In at 3.39 Å.", "n-type limit: −0.70 eV, counted from the conduction-band bottom into the gap, and so inside the band. Only with the Fermi level there would the In vacancy (3−) and the Se vacancy (2−) cost nothing. This is in the growth that favours n-type doping most, with chemical potentials, counted from the elements at 0 K, of −0.20 eV for In and −1.10 eV for Se.", "In that growth, with the Fermi level at the conduction-band bottom, the formation energies, in the order in which the acceptors would pin it, are 2.09 eV for the In vacancy (3−), 1.39 eV for the Se vacancy (2−), 2.48 eV for the Se vacancy (3−, spin 1/2), 3.36 eV for the Se vacancy (4−), 2.56 eV for Se on In (3−), 3.42 eV for the In₂ vacancy (4−), 1.76 eV for the In vacancy (2−, spin 1/2), 2.77 eV for In on Se (3−), 3.88 eV for Se on In (4−, spin 1/2), 5.06 eV for Se on In (5−), 4.26 eV for interstitial Se (4−), 2.20 eV for In on Se (2−, spin 1/2), 2.22 eV for interstitial Se (2−), 3.52 eV for interstitial Se (3−, spin 1/2), 1.29 eV for the Se vacancy (−, spin 1/2), 1.39 eV for the In vacancy (−), 4.24 eV for interstitial In (3−), 2.95 eV for Se on In (2−, spin 1/2), 3.41 eV for interstitial In (2−, spin 1/2), 1.86 eV for In on Se (−), 2.16 eV for interstitial Se (−, spin 1/2), 2.22 eV for interstitial In (−) and 2.74 eV for Se on In (−). Where a defect costs more at a greater charge, by these energies it never takes that charge with the Fermi level in the gap. For a lower form of interstitial In (3−) there is only a rough estimate from PBEsol, by which it would pin the Fermi level later. Around the In vacancy (3−), one In atom nearby moves 1.1 Å, to lie between two empty sites, and then has 6 Se at 3.12 to 3.64 Å.", "The In vacancy (+), the Se vacancy (2+), the Se vacancy (+), the In₂ vacancy (2+), the In₂ vacancy (+), interstitial Se (+), interstitial Se (3+), In on Se (5+), In on Se (4+), Se on In (3+), Se on In (2+) and the In₂ vacancy (2−) are left out, since each doesn't hold that charge here, and takes electrons from the valence band or from distant atoms. The In₂ vacancy (6−) is left out, since it doesn't hold that charge here, and gives electrons to the conduction band or to distant atoms. Whether a defect holds a charge was tested only in PBEsol or r²SCAN, so a state that is left out might be held with the Fermi level between r²SCAN's band edge and HSE06's. Both limits lie beyond r²SCAN's own band edges, so such a state could pin the Fermi level sooner. A hole or an electron in a wide orbital that is made of a band's own states is taken to move with that band's edge from r²SCAN to HSE06. The formation energies above include that change, which is 0.36 eV for In on Se (3+), 0.18 eV for In on Se (2+, spin 1/2), 0.18 eV for interstitial Se (3−, spin 1/2) and 0.18 eV for Se on In (2−, spin 1/2).", "The remaining notes are on the crystal's structure and ground state.", "At its size, the gap in r²SCAN+rVV10 is typically 20 to 40% too narrow, by our tests, and can be under half the real one."]}, "run_times": {"this_property": ["Our DFT code, r²SCAN single point, 2 runs (4 atoms): 4 s (100 k-points) and 9 s (392 k-points) on 4 vCPUs (AMD EPYC).", "Our DFT code, r²SCAN single point with band energies, 3 runs (4 atoms): from 7 s (196 k-points, bands at 4 k-points) to 11 s (242 k-points, bands at 150 k-points) on 4 vCPUs (AMD EPYC), summing to 26 s.", "Our DFT code, HSE06 single point (4 atoms, 196 k-points): 27 s on 16 vCPUs (AMD EPYC).", "Our DFT code, r²SCAN DFPT Γ-point phonons, permittivity and Born charges with their ground state (4 atoms, 242 k-points, further k-points of its own for the field's response): 24 s on 16 vCPUs (AMD EPYC).", "pydefect, finite-size charge corrections, 184 runs: 1 to 4 s each on 4 vCPUs, summing to 7.1 min.", "Its runs, timed or not, include those on the perfect crystal, and any on an element, but not those behind its hull of competing phases."]}}